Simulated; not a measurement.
{"material": "Ga0.75Sc0.25N with La on 8.33% of the cation sites, stress-free", "series": ["Wurtzites with 4 La on cation sites, in a cell of 48 formula units, stress-free: the host changes", "Ga0.75Sc0.25N with 4 X on cation sites, in a cell of 48 formula units, stress-free: the element X changes", "Ga0.75Sc0.25N with n La on cation sites, in a cell of 48 formula units, stress-free: the number n changes"], "method": "Plane-wave PAW DFT in our DFT code, with static nuclei, in a neutral periodic cell of 48 formula units, Ga32Sc12La4N48. Structures were searched with the learned potential PET-MAD, which also proposed the steps, and relaxed on r²SCAN+rVV10's forces at the k-point (¼, ¼, ¼). Values in r²SCAN, PBEsol and LDA are each relaxed again in that functional, on its own lattice, and HSE06's are single points on the r²SCAN+rVV10 structures. Energies, gaps and charges are taken on four k-points that include Γ, after a search for lower electronic states, which also tries spin in the main method, and in the others if the gap is narrow. A gap is between the last filled and the first empty level there, a defect's included. The smooth cutoff is centred at 570 eV, or 510 eV in HSE06. The cell's size and c/a are free, and it keeps its hexagonal shape. The cations are in one fixed quasi-random arrangement. Coordinations are Hoppe's effective ones, with their weighted bond lengths. The dopants' and vacancies' sites aren't searched again in the reversed state, so it can differ in energy. Uniform reversal is a climbing elastic band on which the columns of atoms along c are held in step. The atoms are otherwise free. A barrier is its top over the starting state. That top wasn't tested for a second unstable direction, so a lower way may lie beside it. The polarisation is half the charge that a reversal moves along c, by Berry phases. Those phases, and the images' and the reversed state's energies, are at (¼, ¼, ¼). The steepest slope is the field along c at which the band's own path would run downhill throughout. Nothing is relaxed in a field, so it only estimates the intrinsic coercive field. Real films switch by nuclei and moving walls, at lower fields. The free path holds no atoms, and its barrier depends on the cell's size. It was searched with PET-MAD, on which its way between the saddles rests. The other methods have only the saddle that is highest in the main one.", "known_errors": ["The checks against measurements give mean differences, for r²SCAN+rVV10 unless another method is named. Our marks were set beforehand. A value's is in brackets, and changes between compositions or stresses have to be within 50% of their size, with 80% going the right way.", "The polarisation, against the remanent one of AlScN, AlBN, AlYN, AlGdN, GaScN and ZnMgO films: 7% off on 15 values (mark 10%); the changes are 37% off; 6 of 6 go the right way. This met our marks.", "The steepest slope of a uniform reversal's energy against its polarisation, in stress-free cells, against alloy films' coercive fields: 4.0 times as large on 9 values (mark 50%). This missed our marks. In clamped AlScN it's 6 times. Films switch by nuclei and moving walls.", "That slope's relative changes, against those of coercive fields: the changes are 39% off; 12 of 14 go the right way. This met our marks.", "Barriers have no measured values. Other dopants weren't checked, nor the effects of vacancies.", "VASP's r²SCAN+rVV10 differs by 1% on 6 barriers (of 228 meV per formula unit on average).", "In undoped crystals, on 24 barriers (of 409 meV per formula unit on average), the differences from the RPA are 3% for r²SCAN+rVV10, 4% for r²SCAN, 8% for PBEsol, 4% for LDA and 2% for HSE06.", "The free path is searched twice, the second time harder, and the lower sound one is kept. ", "Our DFT code warns that the Berry phases' mesh is coarse, but 2×2×4 k-points changed 7 polarisations by 0.2% at most.", "Another quasi-random arrangement of the dopants changed 12 uniform barriers by 4% on average, and 19 meV per formula unit at most."], "starting_state": {"r²SCAN+rVV10": {"a_A": 3.34, "c_A": 5.245, "c_over_a": 1.571, "mean_u": 0.3877, "least_and_most_buckling_of_a_column_A": [0.32, 0.7], "volume_per_cation_site_A3": 25.33, "by_element": {"Ga": {"coordination": 4.0, "bond_A": 1.965, "bader_charge_e": 1.63}, "La": {"coordination": 4.0, "bond_A": 2.333, "bader_charge_e": 1.83}, "Sc": {"coordination": 4.0, "bond_A": 2.091, "bader_charge_e": 1.89}, "N": {"coordination": 3.7, "bond_A": 1.999, "bader_charge_e": -1.71}}}, "gap_eV": {"r²SCAN+rVV10": 2.22, "HSE06": 3.08}}, "uniform_reversal": {"by the layered hexagonal structure": {"motion": "Each buckled layer flattens, and buckles the other way.", "barrier_meV_per_formula_unit": {"r²SCAN+rVV10": 257.1, "r²SCAN": 264.6, "PBEsol": 230.2, "LDA": 236.6, "HSE06": 261.1}, "polarisation_uC_per_cm2": {"r²SCAN+rVV10": 113.1, "r²SCAN": 113.0, "PBEsol": 112.9, "LDA": 114.8}, "steepest_slope_as_a_field_there_and_back_MV_per_cm": {"r²SCAN+rVV10": [24.3, 24.3], "r²SCAN": [24.6, 24.9], "PBEsol": [21.9, 22.2], "LDA": [22.7, 22.8]}, "reversed_state's_energy_meV_per_formula_unit": {"r²SCAN+rVV10": 13.0, "r²SCAN": 11.9, "PBEsol": 10.7, "LDA": 12.7}, "r²SCAN+rVV10": {"anions'_mean_travel_against_the_cations_A": 1.193, "effective_charge_of_an_anion_over_that_travel_e": -3.0, "images": {"charge_switched_uC_per_cm2": [0.0, 6.2, 15.0, 28.7, 50.2, 80.3, 116.2, 150.7, 179.7, 200.0, 212.8, 221.1, 226.2], "energy_meV_per_formula_unit": [0.0, 10.6, 42.7, 93.8, 160.0, 226.6, 257.0, 228.5, 164.3, 101.0, 52.4, 22.4, 13.0], "largest_force_left_eV_per_A": 0.04}}, "top": {"r²SCAN+rVV10": {"a_A": 3.491, "c_A": 4.685, "c_over_a": 1.342, "mean_u": 0.5035, "least_and_most_buckling_of_a_column_A": [-0.03, 0.0], "volume_per_cation_site_A3": 24.73, "by_element": {"Ga": {"coordination": 3.8, "bond_A": 1.99, "bader_charge_e": 1.64}, "La": {"coordination": 4.7, "bond_A": 2.35, "bader_charge_e": 1.81}, "Sc": {"coordination": 4.4, "bond_A": 2.125, "bader_charge_e": 1.9}, "N": {"coordination": 3.7, "bond_A": 2.031, "bader_charge_e": -1.72}}}, "gap_eV": {"r²SCAN+rVV10": 1.68, "HSE06": 2.41}}}}, "lowest_free_path_found": {"search": "PET-MAD relaxed 10 paths, towards 1 reversed state. The one that was kept, by its r²SCAN+rVV10 top, began as the route by the layered hexagonal structure, taken by single columns. It has 19 high summits in PET-MAD, of which r²SCAN+rVV10 refined 1.", "barrier_meV_per_formula_unit": {"r²SCAN+rVV10": 74.3, "r²SCAN": 69.4, "PBEsol": 68.2, "LDA": 74.0, "HSE06": 66.6}, "r²SCAN+rVV10": {"barrier_eV_per_cell": 3.57, "barrier_over_the_lowest_uniform_one": 0.29, "columns_at_the_top": {"under a fifth of the way": 10, "on their way": 1, "over four fifths of the way": 13}}, "top": {"r²SCAN+rVV10": {"a_A": 3.36, "c_A": 5.284, "c_over_a": 1.573, "mean_u": 0.5198, "least_and_most_buckling_of_a_column_A": [-0.7, 0.71], "volume_per_cation_site_A3": 25.83, "by_element": {"Ga": {"coordination": 3.9, "bond_A": 1.962, "bader_charge_e": 1.63}, "La": {"coordination": 4.1, "bond_A": 2.348, "bader_charge_e": 1.84}, "Sc": {"coordination": 4.0, "bond_A": 2.09, "bader_charge_e": 1.89}, "N": {"coordination": 3.7, "bond_A": 1.995, "bader_charge_e": -1.71}}}, "gap_eV": {"r²SCAN+rVV10": 1.95, "HSE06": 2.78}}}, "changes": {"from": "GaN with Sc on 25% of the cation sites, stress-free", "the barrier to uniform reversal by the layered hexagonal structure, in meV per formula unit": {"r²SCAN+rVV10": -11.1, "r²SCAN": -14.2, "PBEsol": -18.1, "LDA": -15.5, "HSE06": -15.0, "methods_agree_on_the_sign": "yes"}, "the barrier on the lowest free path found, in meV per formula unit": {"r²SCAN+rVV10": -21.1, "r²SCAN": -21.3, "PBEsol": -20.5, "LDA": -20.4, "HSE06": -21.5, "methods_agree_on_the_sign": "yes"}, "the polarisation that reverses by the layered hexagonal structure, in μC/cm²": {"r²SCAN+rVV10": -8.3, "r²SCAN": -8.1, "PBEsol": -8.6, "LDA": -8.9, "methods_agree_on_the_sign": "yes"}}, "r²SCAN+rVV10_structure_at_the_top_by_the_layered_hexagonal_structure": {"cell_A": [[10.474, 0.0, 0.0], [0.0, 12.094, 0.0], [0.0, 0.0, 9.369]], "fractional_positions": {"Ga": "0.0004 0.9992 0.9738; 0.1638 0.2411 0.9829; 0.0046 0.1568 0.2294; 0.1733 0.4056 0.2254; 0.9985 0.9955 0.4686; 0.1654 0.2421 0.4630; 0.9969 0.1448 0.7154; 0.0012 0.4949 0.9872; 0.1669 0.9239 0.2205; 0.9986 0.4948 0.4620; 0.1667 0.7553 0.4775; 0.9920 0.6775 0.7168; 0.1631 0.9173 0.7191; 0.3372 0.1690 0.2199; 0.4967 0.4103 0.2283; 0.5060 0.2454 0.4745; 0.3314 0.5030 0.9730; 0.5006 0.7595 0.9684; 0.5000 0.9261 0.2173; 0.4994 0.7617 0.4723; 0.5024 0.9208 0.7241; 0.8472 0.2366 0.9827; 0.6659 0.1636 0.2190; 0.6667 0.0013 0.4689; 0.8342 0.2326 0.4621; 0.6701 0.1552 0.7246; 0.8319 0.7613 0.9657; 0.8313 0.9297 0.2270; 0.6639 0.5027 0.4619; 0.8291 0.7624 0.4776; 0.6667 0.6828 0.7050; 0.8315 0.9206 0.7164", "La": "0.1585 0.4087 0.7275; 0.9959 0.6724 0.2289; 0.8255 0.4042 0.7175; 0.6682 0.5126 0.9746", "Sc": "0.1619 0.7530 0.9574; 0.3264 0.0000 0.9727; 0.5027 0.2501 0.9700; 0.3335 0.9986 0.4668; 0.3337 0.1617 0.7197; 0.5005 0.4183 0.7055; 0.3390 0.6742 0.2189; 0.3330 0.4996 0.4596; 0.3402 0.6751 0.7144; 0.6725 0.9978 0.9741; 0.8361 0.3986 0.2311; 0.6591 0.6832 0.2405", "N": "0.0012 0.9961 0.2282; 0.1718 0.2416 0.2218; 0.0054 0.1585 0.4581; 0.1604 0.4056 0.4604; 0.9985 0.9890 0.7169; 0.1514 0.2180 0.7266; 0.0044 0.1585 0.9894; 0.1683 0.4169 0.9931; 0.0103 0.4791 0.2339; 0.1828 0.7693 0.2129; 0.0005 0.6709 0.4870; 0.1584 0.9142 0.4722; 0.9896 0.5234 0.7194; 0.1594 0.7567 0.7273; 0.9831 0.6626 0.9611; 0.1557 0.9215 0.9705; 0.3326 0.0074 0.2238; 0.5013 0.2473 0.2203; 0.3367 0.1734 0.4777; 0.5061 0.4074 0.4719; 0.3327 0.9901 0.7208; 0.5173 0.2428 0.7283; 0.3274 0.1708 0.9662; 0.4788 0.4160 0.9664; 0.3358 0.4932 0.2320; 0.4960 0.7699 0.2278; 0.3331 0.6791 0.4704; 0.5090 0.9211 0.4689; 0.3409 0.5095 0.7058; 0.5100 0.7641 0.7154; 0.3428 0.6659 0.9692; 0.4960 0.9162 0.9754; 0.6646 0.0038 0.2179; 0.8352 0.2284 0.2393; 0.6637 0.1613 0.4665; 0.8313 0.4106 0.4613; 0.6653 0.9964 0.7283; 0.8371 0.2130 0.7092; 0.6832 0.1705 0.9797; 0.8574 0.3954 0.9925; 0.6572 0.4988 0.2369; 0.8162 0.7767 0.2378; 0.6637 0.6742 0.4704; 0.8302 0.9261 0.4763; 0.6502 0.5259 0.7044; 0.8297 0.7605 0.7083; 0.6672 0.6992 0.9756; 0.8457 0.9177 0.9707"}}, "run_times": ["one route's r²SCAN+rVV10 relaxations and elastic bands in our DFT code, with starts and steps from PET-MAD (96 atoms): 594 s on 8 vCPUs (AMD EPYC).", "a search for paths with PET-MAD, and its r²SCAN+rVV10 saddles in our DFT code, 2 runs (96 atoms): 2,519 to 4,918 s each on 16 vCPUs (AMD EPYC).", "r²SCAN+rVV10 single points in our DFT code, with a search for lower electronic states and Bader charges (96 atoms): 1,278 s on 16 vCPUs (Intel Xeon).", "the phases, bands and saddle relaxed again in r²SCAN, in our DFT code, with steps from PET-MAD (96 atoms): 599 s on 8 vCPUs (AMD EPYC).", "r²SCAN single points in our DFT code, with a search for lower electronic states (96 atoms): 866 s on 16 vCPUs (Intel Xeon).", "the phases, bands and saddle relaxed again in PBEsol, in our DFT code, with steps from PET-MAD (96 atoms): 536 s on 8 vCPUs (AMD EPYC).", "PBEsol single points in our DFT code, with a search for lower electronic states (96 atoms): 104 s on 16 vCPUs (AMD EPYC).", "the phases, bands and saddle relaxed again in LDA, in our DFT code, with steps from PET-MAD (96 atoms): 533 s on 8 vCPUs (AMD EPYC).", "LDA single points in our DFT code, with a search for lower electronic states (96 atoms): 131 s on 16 vCPUs (Intel Xeon).", "HSE06 single points in our DFT code, with a search for lower electronic states (96 atoms): 3,344 s on 16 vCPUs (Intel Xeon).", "r²SCAN+rVV10 single points in our DFT code, with a search for lower electronic states and Berry phases (96 atoms): 310 s on 16 vCPUs (AMD EPYC).", "r²SCAN single points in our DFT code, with a search for lower electronic states and Berry phases (96 atoms): 1,154 s on 16 vCPUs (Intel Xeon).", "PBEsol single points in our DFT code, with a search for lower electronic states and Berry phases (96 atoms): 617 s on 16 vCPUs (Intel Xeon).", "LDA single points in our DFT code, with a search for lower electronic states and Berry phases (96 atoms): 91 s on 16 vCPUs (AMD EPYC)."]}